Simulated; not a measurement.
{"film": "amorphous In–Ga–Zn oxide (In:Ga:Zn = 2:3:1)", "defect": "one H in an oxygen vacancy", "method": "Plane-wave PAW DFT in VASP 6.6.1, with the potentials In_d, Ga_d_GW, Zn, O and H, at 450 eV, in a periodic amorphous cell of about 72 metal atoms, made self-consistent at the one k-point (¼, ¼, ¼). Each run begins with a rough one in PBEsol, which in a charged cell gives a BRMIX warning, as it starts from neutral atoms. Every run is a single point at a structure that r²SCAN relaxed in our DFT code, in a cell that a learned potential had quenched. A defect's structure is a minimum from a search about one site. It needn't be the lowest there, nor its charge the stable one. The cell has one defect for about 100 O, and a uniform background cancels any charge. Its O are matched to the perfect film's by the least movement, which also names any vacant site, and a distance from the defect is from the nearest of that site and its H. r²SCAN and LAK are meta-GGAs, and HSE06 is a screened hybrid. A shift is a core electron's binding energy, as XPS sees it, less its element's mean in the perfect cell. An initial-state shift has no hole, and is that of the depth of r²SCAN's 1s level, for the metals too. A shift with the hole comes from the cost in total energy of taking an electron from one atom's O 1s, In 3d, Ga 2p or Zn 2p shell and out of the cell, while the valence electrons relax, without spin, and the atoms and the other core electrons are held. That cost less the 1s level's depth is set against its mean over eight O, or two atoms of that metal, drawn at random from the perfect cell, and the difference is added to the initial-state shift. A defect's cell is aligned with the perfect one on the levels of the half of the atoms that lie furthest from the defect. The atoms described are any hydroxyl's O, the nearest metal to any H on metal and, where electrons are trapped, the nearby metal or pair of metals whose spheres gain most s electrons in r²SCAN. Beside an H, those must also match the metals that hold the electrons in our DFT code. If that leaves no O or no metal, the most changed one is added, which is that within 4 Å whose 1s level the defect moves most, up or down. In, Ga and Zn count as bonded to O within 2.65, 2.35 and 2.5 Å, and to H within 2.45, 2.2 and 2.25, and H to O within 1.3.", "film's_making": "The film is modelled by 8 cubic, periodic and stoichiometric cells of 174 atoms, with no surface and no hydrogen of their own. A learned potential cooled each from a melt, at 10 K/ps from 1,900 to 700 K, at no pressure. r²SCAN relaxed the cells to zero pressure, though a cube keeps a shear stress of about 1 GPa, and aged them: it put a vacancy (neutral, and +2) or a proton at each O, or a hydride beside each metal atom, relaxed, undid that and relaxed again, and kept any form that was over 0.04 eV lower with no O–O or metal–metal bond. A wider search can still find lower ones. A sputtered or ALD film isn't made so, and its structure may differ.", "known_errors": "An initial-state shift can have the wrong sign beside a defect: in our first 450 or so defects, r²SCAN's hole added 0.4 to 1.0 eV at a hydroxyl, and took 0.3 to 1.0 eV from a metal with trapped electrons, 0.2 ± 0.1 from a hydride's metal and 0.1 ± 0.2 from an O beside a vacancy. Beside a charged defect that was alone, with no free carriers, the shifts would be roughly 0.2 eV higher for each positive charge and lower for each negative one, which can be 100% of them, and that isn't added. The few drawn atoms leave the zero of the shifts with a hole unsure by about 0.04 eV, or 8% of a shift of 0.5 eV. In five defects' cells, a cutoff of 600 eV or four k-points moved r²SCAN's shifts by at most 0.01 eV, or 2% of their mean size. Between gases, such shifts were within about 5% of those of PySCF with all electrons, though each metal had only two or three gases. No larger cell was tried, and no second code has repeated a film.", "lab_check": "Against hydroxyls' measured O 1s shifts in eight crystalline hydroxides and oxyhydroxides, r²SCAN's were 14% (0.16 eV) off on average, mostly too small, which passes our bar of 25%. LAK's and HSE06's were 12% off. In amorphous InGaZnO₄, ZnGa₂O₄ and ZnAl₂O₄, seven separations of O 1s from a metal's line, less the same in that metal's own oxide, were 92% (0.23 eV) off in r²SCAN, which misses that bar, though the sources themselves scatter by 0.1 to 0.3 eV. The shifts of metal–metal bonds in GaSe and InSe had the right sign and were 33% too small, but are too few for a test. No shift at a vacancy or a hydride was checked.", "series": "XPS shifts: single H atoms in oxygen vacancies in amorphous In–Ga–Zn oxide (In:Ga:Zn = 2:3:1)", "cell": {"name": "cell 7, site 93, from a later search", "atoms_with_no_defect": "In24 Ga36 Zn12 O102", "side_Å": 12.98, "film's_density_g/cm³": 5.81}, "charge": "−1", "hydrogen_is": "H on metal", "metals_about_the_vacant_site_in_the_perfect_film": "In3", "atoms_within_4_Å_of_the_defect_or_described_below,_by_their_numbers_in_this_cell,_xyz_in_Å": "the vacant site: 1.29 -1.38 1.78; H 173: 0.00 0.00 0.00; In 10: 2.45 -0.49 1.65; In 3: -0.86 -1.19 1.00; Ga 56: -0.06 1.72 0.90; In 0: 1.83 -3.02 0.71; O 81: 1.90 0.09 -1.39; O 118: -1.13 0.76 2.00; O 116: -0.15 2.27 -0.93; O 146: -0.96 -2.39 2.68; O 141: 1.84 1.55 1.23; O 128: -0.02 -2.77 -0.32; O 78: -1.07 -0.18 -2.59; Ga 41: 0.79 -0.50 -2.72; O 165: 3.34 -0.26 3.51; O 166: 1.44 -3.01 4.34; Ga 58: 0.06 -3.76 3.32; O 142: 4.05 -0.97 0.34; O 150: 0.82 -4.55 1.84; Zn 69: 2.41 -1.35 4.81; O 72: -2.97 1.23 -0.44; In 9: 2.04 2.21 -1.27; O 156: -2.74 -1.77 0.23; O 102: 3.75 -3.63 1.60; In 13: -1.95 1.84 -2.16; O 101: -0.44 3.49 1.38; O 169: -0.48 0.37 4.76; Ga 37: -0.03 -3.30 -2.05; Ga 42: -3.86 -0.37 -0.27", "about_this_form": ["Its H is bonded as at charge +1, and metals nearby trap the two further electrons. Except in Ga-rich films with no In, such forms nearly always lie over their site's form at +1 in HSE06, even with the Fermi level at the conduction edge."], "atoms": [{"line": "O 1s of atom 118", "is": "the most changed O within 4 Å", "neighbours_(and_how_many_O_each_metal_has)": "Ga at 1.82 Å (4 O), In at 2.06 Å (6 O), In at 2.20 Å (4 O)", "from_the_defect_Å": 2.41, "in_the_perfect_film": "Ga at 1.79 Å (4 O), In at 2.11 Å (5 O), In at 2.19 Å (6 O)", "moved_from_there_Å": 0.25, "initial-state_shift_in_r²SCAN_eV": -0.66, "of_which_the_change_from_the_perfect_film_eV": -0.67, "shift_with_the_hole_eV": {"r²SCAN": -0.72, "LAK": -0.76, "HSE06": -0.76}}, {"line": "In 3d of atom 3", "is": "the nearest metal to an H on metal", "neighbours": "O at 2.07, 2.12, 2.20 and 2.23 Å; H at 1.78 Å; nearest metal Ga at 3.02 Å", "from_the_defect_Å": 1.78, "in_the_perfect_film": "O at 2.06, 2.11, 2.11, 2.14 and 2.18 Å; nearest metal In at 3.18 Å", "moved_from_there_Å": 0.29, "initial-state_shift_in_r²SCAN_eV": -0.24, "of_which_the_change_from_the_perfect_film_eV": 0.12, "shift_with_the_hole_eV": {"r²SCAN": -0.46, "LAK": -0.53, "HSE06": -0.49}}, {"line": "In 3d of atom 10", "is": "a metal with a share of the trapped electrons", "neighbours": "O at 2.07, 2.12 and 2.17 Å; nearest metal In at 2.77 Å", "from_the_defect_Å": 1.47, "in_the_perfect_film": "O at 2.02, 2.05, 2.07 and 2.08 Å; nearest metal Ga at 3.19 Å", "moved_from_there_Å": 0.6, "s_electrons_gained_in_r²SCAN": 0.14, "initial-state_shift_in_r²SCAN_eV": -0.11, "of_which_the_change_from_the_perfect_film_eV": 0.16, "shift_with_the_hole_eV": {"r²SCAN": -0.65, "LAK": -0.72, "HSE06": -0.67}}, {"line": "In 3d of atom 0", "is": "a metal with a share of the trapped electrons", "neighbours": "O at 2.13, 2.15, 2.18 and 2.20 Å; nearest metal In at 2.77 Å", "from_the_defect_Å": 2.04, "in_the_perfect_film": "O at 2.08, 2.11, 2.13, 2.15 and 2.18 Å; nearest metal In at 3.18 Å", "moved_from_there_Å": 0.09, "s_electrons_gained_in_r²SCAN": 0.1, "initial-state_shift_in_r²SCAN_eV": 0.01, "of_which_the_change_from_the_perfect_film_eV": 0.3, "shift_with_the_hole_eV": {"r²SCAN": -0.47, "LAK": -0.52, "HSE06": -0.52}}], "other_atoms_within_4_Å": {"columns": "the atom (and its neighbours), its distance from the defect in Å, its initial-state shift in r²SCAN, and the change in that from the perfect film, in eV", "rows": ["Ga 56 (4 O and 1 H, was 4 O) 1.94 -0.22 -0.17", "O 81 (InGa2) 2.36 -0.48 -0.04", "O 116 (In2GaZn) 2.45 -0.15 -0.14", "O 146 (InGaZn) 2.63 -0.37 0.29", "O 141 (In2Ga2) 2.70 0.35 -0.24", "O 128 (In2Ga) 2.79 -0.42 -0.07", "O 78 (InGa2) 2.80 -0.08 0.06", "Ga 41 (4 O) 2.87 -0.07 0.07", "O 165 (In2Zn) 2.91 -0.64 -0.22", "O 166 (Ga2Zn) 3.04 -0.44 0.07", "Ga 58 (4 O) 3.09 -0.61 0.05", "O 142 (InGaZn) 3.14 -0.49 -0.35", "O 150 (InGa2) 3.21 -0.08 0.06", "Zn 69 (4 O) 3.23 0.24 0.03", "O 72 (InGaZn) 3.25 -0.06 0.09", "In 9 (6 O) 3.27 -0.31 -0.06", "O 156 (InGa2) 3.27 0.24 0.07", "O 102 (In3Zn) 3.34 -0.04 -0.10", "In 13 (6 O) 3.45 0.11 0.06", "O 101 (Ga2Zn) 3.78 -0.36 -0.19", "O 169 (InGa2) 3.88 0.11 -0.14", "Ga 37 (4 O) 3.88 -0.14 0.04", "Ga 42 (4 O) 3.89 -0.14 0.14"]}, "initial-state_shifts_in_r²SCAN_of_the_cell's_101_O": {"mean_change_from_the_perfect_film_of_the_16_within_4_Å_eV": -0.09, "greatest_eV": {"here": 0.6, "at_the_same_sites_in_the_perfect_film": 0.7}, "number_over_+0.8_eV": {"here": 0, "at_the_same_sites_in_the_perfect_film": 0}}, "rough_addition_to_the_shifts_beside_the_defect_if_it_were_alone,_with_no_background_or_free_carriers,_as_a_point_charge_in_the_film's_calculated_static_permittivity_eV": -0.2, "mean_seconds_for_one_hole_on_16_vCPUs,_with_the_last_two_starting_from_r²SCAN's_orbitals": {"the start in PBEsol": 264, "r²SCAN": 419, "LAK": 529, "HSE06": 2752}, "run_times": ["r²SCAN ground state, with core levels and field gradients, in VASP, 2 runs (174 atoms): 748 to 757 s each on 16 vCPUs (AMD EPYC).", "single points with a core hole in r²SCAN, then LAK, then HSE06, in VASP, 4 runs (174 atoms): 3,509 to 4,592 s each on 16 vCPUs (AMD EPYC).", "LAK ground state, with core levels and field gradients, in VASP (174 atoms): 1,498 s on 16 vCPUs (Intel Xeon).", "HSE06 ground state, with core levels and field gradients, in VASP (174 atoms): 3,402 s on 16 vCPUs (Intel Xeon)."]}